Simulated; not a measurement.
{"material": "amorphous Si₀.₈Al₀.₂O₀.₄₂N₀.₉₉ on GaN", "family": "amorphous insulators on GaN and silicon carbide", "design": {"channel": "GaN", "host": "Si", "guest": "Al", "share": 0.2, "nitrogen": 0.7}, "what": "one periodic stack of amorphous Si₀.₈Al₀.₂O₀.₄₂N₀.₉₉ and GaN(0001), with two interfaces", "formula": "Al11Ga120H18N179O25Si44", "method": "Quenched from the melt with the learned potential PET-MAD, and partly relaxed in r²SCAN with the channel's inner planes held. The barriers use this stack's line-up, HSE06 edges for the channel, and dielectric-dependent PBE0 edges for the vibrating glass. The channel is two mirrored halves, whose backs are capped with hydrogen and face each other across a gap.", "check_against_measurements": {"summary": "Barriers for holes were compared with 18 photoemission values from three groups, mostly of simple oxides on GaN. A change of insulator within one group's values was 0.63 eV off, against 1.03 eV for predicting no change, but among the metal oxides alone it was hardly better than predicting no change. Barriers for electrons failed the same check (1.6 eV off, no better than no change), and oxynitrides, the interface's own dipole and the other properties are unchecked.", "properties": {"barrier for holes": {"bar": "missed, with an error in a change of 0.63 eV, where 0.5 was allowed and predicting no change gives 1.03", "least_change_taken_as_resolved": "0.65 eV"}}, "failed": {"barrier for electrons": "an error in a change of 1.63 eV, against a bar of 0.50 and 1.60 for predicting no change"}}, "known_limit": "Against 12 measured cases on GaN and SiC, ten of this method's conduction edges were within about 0.8 eV, as often high as low. MgO's was about 3 eV too low, and that of an oxide of Al and Ti 1.5 eV too high. So a change in the barrier for electrons between insulators was no better than predicting none.", "caveats": ["By our own rule, a cell is partly crystallised if its cations' strongest Bragg peak is over half a perfect crystal's. Glassy ones have 0.15 to 0.4 of it, and some lie between.", "The hybrid's gaps of these glasses can miss those of real films by about 2 eV either way. Silica's is 9.9 eV against a measured 8.9 (Afanas'ev and Stesmans, 2000), and MgO's barriers on GaN are 2.3 eV for holes and 0.1 for electrons, against a measured 1.2 and 2.8 (Supardan and colleagues, 2019)."], "against_photoemission": "This very pair wasn't compared. In the check's Si₃N₄ on GaN, the barrier for holes is 0.53 eV above one group's measured value. Nitrogen moves the valence edge, and this design may miss by another amount.", "quench_ps": 13.8, "partly_crystallised": false, "strongest_bragg_peak_of_the_cations": 0.157, "barriers_ev": {"electrons": 1.815, "holes": 0.528}, "r2scan_gap_at_one_k_point_ev": 1.564, "largest_force_left_ev_angstrom": 0.048, "structure_from_learned_potential": {"lattice_angstrom": [[9.567, 5.524, 0.0], [-9.567, 5.524, 0.0], [0.0, 0.0, 47.605]], "sites_fractional": [["Ga", 0.0015, 0.5035, 0.5866], ["Ga", 0.1719, 0.8318, 0.5874], ["Ga", 0.0066, 0.0015, 0.5933], ["Ga", 0.1719, 0.3364, 0.5905], ["Ga", 0.3285, 0.6616, 0.5935], ["Ga", 0.3391, 0.1648, 0.5888], ["Ga", 0.502, 0.4956, 0.5877], ["Ga", 0.6721, 0.8295, 0.5898], ["Ga", 0.5073, 0.9945, 0.5914], ["Ga", 0.6693, 0.3303, 0.5852], ["Ga", 0.8349, 0.664, 0.5884], ["Ga", 0.8384, 0.1705, 0.59], ["N", 0.1706, 0.6651, 0.5746], ["N", 0.3427, 0.9992, 0.5756], ["N", 0.1691, 0.1662, 0.5775], ["N", 0.3369, 0.5023, 0.5767], ["N", 0.4998, 0.825, 0.578], ["N", 0.5019, 0.3293, 0.5737], ["N", 0.6685, 0.6643, 0.5753], ["N", 0.8403, 0.0024, 0.5778], ["N", 0.6691, 0.162, 0.5752], ["N", 0.8338, 0.4996, 0.574], ["N", 0.0021, 0.8354, 0.5763], ["N", 0.0032, 0.3348, 0.5754], ["Ga", 0.1682, 0.6666, 0.5343], ["Ga", 0.3355, 0.0004, 0.5349], ["Ga", 0.1663, 0.1662, 0.5358], ["Ga", 0.3332, 0.501, 0.5355], ["Ga", 0.499, 0.8315, 0.5361], ["Ga", 0.4995, 0.3326, 0.5337], ["Ga", 0.6668, 0.6665, 0.5346], ["Ga", 0.8351, 0.0008, 0.5358], ["Ga", 0.6667, 0.1649, 0.5345], ["Ga", 0.8337, 0.5006, 0.5336], ["Ga", 0.0003, 0.8345, 0.5352], ["Ga", 0.0003, 0.333, 0.5348], ["N", 0.0, 0.5, 0.5214], ["N", 0.1667, 0.8333, 0.5214], ["N", 0.0, 0.0, 0.5214], ["N", 0.1667, 0.3333, 0.5214], ["N", 0.3333, 0.6667, 0.5214], ["N", 0.3333, 0.1667, 0.5214], ["N", 0.5, 0.5, 0.5214], ["N", 0.6667, 0.8333, 0.5214], ["N", 0.5, 0.0, 0.5214], ["N", 0.6667, 0.3333, 0.5214], ["N", 0.8333, 0.6667, 0.5214], ["N", 0.8333, 0.1667, 0.5214], ["Ga", 0.0, 0.5, 0.4803], ["Ga", 0.1667, 0.8333, 0.4803], ["Ga", 0.0, 0.0, 0.4803], ["Ga", 0.1667, 0.3333, 0.4803], ["Ga", 0.3333, 0.6667, 0.4803], ["Ga", 0.3333, 0.1667, 0.4803], ["Ga", 0.5, 0.5, 0.4803], ["Ga", 0.6667, 0.8333, 0.4803], ["Ga", 0.5, 0.0, 0.4803], ["Ga", 0.6667, 0.3333, 0.4803], ["Ga", 0.8333, 0.6667, 0.4803], ["Ga", 0.8333, 0.1667, 0.4803], ["N", 0.1667, 0.6667, 0.4668], ["N", 0.3333, 1.0, 0.4668], ["N", 0.1667, 0.1667, 0.4668], ["N", 0.3333, 0.5, 0.4668], ["N", 0.5, 0.8333, 0.4668], ["N", 0.5, 0.3333, 0.4668], ["N", 0.6667, 0.6667, 0.4668], ["N", 0.8333, 1.0, 0.4668], ["N", 0.6667, 0.1667, 0.4668], ["N", 0.8333, 0.5, 0.4668], ["N", 0.0, 0.8333, 0.4668], ["N", 1.0, 0.3333, 0.4668], ["Ga", 0.1667, 0.6667, 0.4257], ["Ga", 0.3333, 1.0, 0.4257], ["Ga", 0.1667, 0.1667, 0.4257], ["Ga", 0.3333, 0.5, 0.4257], ["Ga", 0.5, 0.8333, 0.4257], ["Ga", 0.5, 0.3333, 0.4257], ["Ga", 0.6667, 0.6667, 0.4257], ["Ga", 0.8333, 1.0, 0.4257], ["Ga", 0.6667, 0.1667, 0.4257], ["Ga", 0.8333, 0.5, 0.4257], ["Ga", 0.0, 0.8333, 0.4257], ["Ga", 1.0, 0.3333, 0.4257], ["N", 0.0, 0.5, 0.4123], ["N", 0.1667, 0.8333, 0.4123], ["N", 0.0, 0.0, 0.4123], ["N", 0.1667, 0.3333, 0.4123], ["N", 0.3333, 0.6667, 0.4123], ["N", 0.3333, 0.1667, 0.4123], ["N", 0.5, 0.5, 0.4123], ["N", 0.6667, 0.8333, 0.4123], ["N", 0.5, 0.0, 0.4123], ["N", 0.6667, 0.3333, 0.4123], ["N", 0.8333, 0.6667, 0.4123], ["N", 0.8333, 0.1667, 0.4123], ["Ga", 0.0, 0.5, 0.3712], ["Ga", 0.1667, 0.8333, 0.3712], ["Ga", 0.0, 0.0, 0.3712], ["Ga", 0.1667, 0.3333, 0.3712], ["Ga", 0.3333, 0.6667, 0.3712], ["Ga", 0.3333, 0.1667, 0.3712], ["Ga", 0.5, 0.5, 0.3712], ["Ga", 0.6667, 0.8333, 0.3712], ["Ga", 0.5, 0.0, 0.3712], ["Ga", 0.6667, 0.3333, 0.3712], ["Ga", 0.8333, 0.6667, 0.3712], ["Ga", 0.8333, 0.1667, 0.3712], ["N", 0.1667, 0.6667, 0.3577], ["N", 0.3333, 1.0, 0.3577], ["N", 0.1667, 0.1667, 0.3577], ["N", 0.3333, 0.5, 0.3577], ["N", 0.5, 0.8333, 0.3577], ["N", 0.5, 0.3333, 0.3577], ["N", 0.6667, 0.6667, 0.3577], ["N", 0.8333, 1.0, 0.3577], ["N", 0.6667, 0.1667, 0.3577], ["N", 0.8333, 0.5, 0.3577], ["N", 0.0, 0.8333, 0.3577], ["N", 1.0, 0.3333, 0.3577], ["H", 0.3333, 1.0, 0.3363], ["H", 0.1667, 0.1667, 0.3363], ["H", 0.3333, 0.5, 0.3363], ["H", 0.5, 0.8333, 0.3363], ["H", 0.6667, 0.6667, 0.3363], ["H", 0.6667, 0.1667, 0.3363], ["H", 0.8333, 0.5, 0.3363], ["H", 0.0, 0.8333, 0.3363], ["H", 1.0, 0.3333, 0.3363], ["Ga", 0.0015, 0.5032, 0.9977], ["Ga", 0.1822, 0.8357, 0.0031], ["Ga", 0.9972, 0.0039, 0.0003], ["Ga", 0.164, 0.3395, 0.0046], ["Ga", 0.3286, 0.6558, 0.0055], ["Ga", 0.3268, 0.1743, 0.0044], ["Ga", 0.515, 0.4971, 0.9987], ["Ga", 0.6472, 0.8374, 0.9976], ["Ga", 0.4879, 0.0208, 0.9932], ["Ga", 0.6646, 0.3448, 0.9986], ["Ga", 0.8391, 0.681, 0.9946], ["Ga", 0.8234, 0.1776, 0.9996], ["N", 0.1599, 0.6602, 0.0155], ["N", 0.3313, 0.0134, 0.0151], ["N", 0.1571, 0.1686, 0.0146], ["N", 0.3414, 0.4927, 0.0148], ["N", 0.4896, 0.8366, 0.0149], ["N", 0.4971, 0.332, 0.0159], ["N", 0.6692, 0.6768, 0.0107], ["N", 0.8266, 0.0041, 0.0098], ["N", 0.6552, 0.1709, 0.0131], ["N", 0.8363, 0.5102, 0.0107], ["N", 0.007, 0.8395, 0.011], ["N", 0.9956, 0.3362, 0.0142], ["Ga", 0.1648, 0.6649, 0.0557], ["Ga", 0.3357, 0.0017, 0.0551], ["Ga", 0.1655, 0.1663, 0.0558], ["Ga", 0.3359, 0.4992, 0.0556], ["Ga", 0.4999, 0.8355, 0.0545], ["Ga", 0.5007, 0.3338, 0.0557], ["Ga", 0.6671, 0.6685, 0.0529], ["Ga", 0.8311, 0.0003, 0.0534], ["Ga", 0.6626, 0.1659, 0.0537], ["Ga", 0.8341, 0.5016, 0.0529], ["Ga", 0.0001, 0.8329, 0.0537], ["Ga", 0.9981, 0.3339, 0.055], ["N", 0.0, 0.5, 0.068], ["N", 0.1667, 0.8333, 0.068], ["N", 0.0, 0.0, 0.068], ["N", 0.1667, 0.3333, 0.068], ["N", 0.3333, 0.6667, 0.068], ["N", 0.3333, 0.1667, 0.068], ["N", 0.5, 0.5, 0.068], ["N", 0.6667, 0.8333, 0.068], ["N", 0.5, 0.0, 0.068], ["N", 0.6667, 0.3333, 0.068], ["N", 0.8333, 0.6667, 0.068], ["N", 0.8333, 0.1667, 0.068], ["Ga", 0.0, 0.5, 0.1091], ["Ga", 0.1667, 0.8333, 0.1091], ["Ga", 0.0, 0.0, 0.1091], ["Ga", 0.1667, 0.3333, 0.1091], ["Ga", 0.3333, 0.6667, 0.1091], ["Ga", 0.3333, 0.1667, 0.1091], ["Ga", 0.5, 0.5, 0.1091], ["Ga", 0.6667, 0.8333, 0.1091], ["Ga", 0.5, 0.0, 0.1091], ["Ga", 0.6667, 0.3333, 0.1091], ["Ga", 0.8333, 0.6667, 0.1091], ["Ga", 0.8333, 0.1667, 0.1091], ["N", 0.1667, 0.6667, 0.1226], ["N", 0.3333, 1.0, 0.1226], ["N", 0.1667, 0.1667, 0.1226], ["N", 0.3333, 0.5, 0.1226], ["N", 0.5, 0.8333, 0.1226], ["N", 0.5, 0.3333, 0.1226], ["N", 0.6667, 0.6667, 0.1226], ["N", 0.8333, 1.0, 0.1226], ["N", 0.6667, 0.1667, 0.1226], ["N", 0.8333, 0.5, 0.1226], ["N", 0.0, 0.8333, 0.1226], ["N", 1.0, 0.3333, 0.1226], ["Ga", 0.1667, 0.6667, 0.1637], ["Ga", 0.3333, 1.0, 0.1637], ["Ga", 0.1667, 0.1667, 0.1637], ["Ga", 0.3333, 0.5, 0.1637], ["Ga", 0.5, 0.8333, 0.1637], ["Ga", 0.5, 0.3333, 0.1637], ["Ga", 0.6667, 0.6667, 0.1637], ["Ga", 0.8333, 1.0, 0.1637], ["Ga", 0.6667, 0.1667, 0.1637], ["Ga", 0.8333, 0.5, 0.1637], ["Ga", 0.0, 0.8333, 0.1637], ["Ga", 1.0, 0.3333, 0.1637], ["N", 0.0, 0.5, 0.1771], ["N", 0.1667, 0.8333, 0.1771], ["N", 0.0, 0.0, 0.1771], ["N", 0.1667, 0.3333, 0.1771], ["N", 0.3333, 0.6667, 0.1771], ["N", 0.3333, 0.1667, 0.1771], ["N", 0.5, 0.5, 0.1771], ["N", 0.6667, 0.8333, 0.1771], ["N", 0.5, 0.0, 0.1771], ["N", 0.6667, 0.3333, 0.1771], ["N", 0.8333, 0.6667, 0.1771], ["N", 0.8333, 0.1667, 0.1771], ["Ga", 0.0, 0.5, 0.2182], ["Ga", 0.1667, 0.8333, 0.2182], ["Ga", 0.0, 0.0, 0.2182], ["Ga", 0.1667, 0.3333, 0.2182], ["Ga", 0.3333, 0.6667, 0.2182], ["Ga", 0.3333, 0.1667, 0.2182], ["Ga", 0.5, 0.5, 0.2182], ["Ga", 0.6667, 0.8333, 0.2182], ["Ga", 0.5, 0.0, 0.2182], ["Ga", 0.6667, 0.3333, 0.2182], ["Ga", 0.8333, 0.6667, 0.2182], ["Ga", 0.8333, 0.1667, 0.2182], ["N", 0.1667, 0.6667, 0.2317], ["N", 0.3333, 1.0, 0.2317], ["N", 0.1667, 0.1667, 0.2317], ["N", 0.3333, 0.5, 0.2317], ["N", 0.5, 0.8333, 0.2317], ["N", 0.5, 0.3333, 0.2317], ["N", 0.6667, 0.6667, 0.2317], ["N", 0.8333, 1.0, 0.2317], ["N", 0.6667, 0.1667, 0.2317], ["N", 0.8333, 0.5, 0.2317], ["N", 0.0, 0.8333, 0.2317], ["N", 1.0, 0.3333, 0.2317], ["H", 0.3333, 1.0, 0.2531], ["H", 0.1667, 0.1667, 0.2531], ["H", 0.3333, 0.5, 0.2531], ["H", 0.5, 0.8333, 0.2531], ["H", 0.6667, 0.6667, 0.2531], ["H", 0.6667, 0.1667, 0.2531], ["H", 0.8333, 0.5, 0.2531], ["H", 0.0, 0.8333, 0.2531], ["H", 1.0, 0.3333, 0.2531], ["N", 0.0271, 0.4876, 0.9575], ["Si", 0.5554, 0.6005, 0.8908], ["Al", 0.3349, 0.1804, 0.779], ["Si", 0.2368, 0.4948, 0.6527], ["O", 0.5931, 0.4997, 0.8186], ["Si", 0.7673, 0.7987, 0.7727], ["Si", 0.4652, 0.3613, 0.7317], ["O", 0.3832, 0.8435, 0.7602], ["N", 0.9149, 0.1182, 0.8798], ["Si", 0.6595, 0.3359, 0.6888], ["Si", 0.0009, 0.5138, 0.6881], ["Si", 0.6975, 0.6396, 0.7333], ["O", 0.3715, 0.8654, 0.816], ["Al", 0.213, 0.9924, 0.6402], ["N", 0.3865, 0.4592, 0.8818], ["Si", 0.1737, 0.2015, 0.9504], ["Al", 0.4854, 0.2643, 0.9467], ["N", 0.2815, 0.6459, 0.6342], ["O", 0.1968, 0.244, 0.9178], ["N", 0.919, 0.7382, 0.8243], ["N", 0.3144, 0.614, 0.9657], ["O", 0.4915, 0.4469, 0.6246], ["O", 0.8877, 0.6366, 0.881], ["N", 0.5325, 0.3494, 0.6717], ["N", 0.4379, 0.7367, 0.7146], ["O", 0.7931, 0.2444, 0.9659], ["Si", 0.7278, 0.548, 0.9407], ["Si", 0.1382, 0.1759, 0.726], ["O", 0.1796, 0.0857, 0.7525], ["N", 0.998, 0.4825, 0.7227], ["Si", 0.1772, 0.4941, 0.9476], ["Si", 0.0893, 0.9079, 0.7596], ["N", 0.4992, 0.1087, 0.9535], ["N", 0.6297, 0.0182, 0.9112], ["N", 0.3596, 0.1605, 0.629], ["O", 0.0718, 0.2718, 0.7389], ["N", 0.0435, 0.9442, 0.9011], ["Al", 0.0099, 0.7322, 0.8567], ["Si", 0.5044, 0.3171, 0.6369], ["O", 0.4155, 0.077, 0.7767], ["N", 0.8628, 0.8221, 0.6779], ["O", 0.5229, 0.7207, 0.9083], ["N", 0.0731, 0.4287, 0.6711], ["N", 0.5842, 0.0117, 0.6298], ["O", 0.4542, 0.2962, 0.9119], ["N", 0.6818, 0.3622, 0.7842], ["Si", 0.8123, 0.0901, 0.9104], ["N", 0.9877, 0.5167, 0.6277], ["N", 0.8778, 0.3778, 0.8663], ["N", 0.2245, 0.1491, 0.8725], ["N", 0.7849, 0.4361, 0.9271], ["N", 0.0167, 0.0613, 0.7029], ["Si", 0.8578, 0.4058, 0.7858], ["O", 0.8061, 0.5918, 0.7237], ["N", 0.7111, 0.8326, 0.6297], ["N", 0.4524, 0.3559, 0.7663], ["O", 0.3146, 0.8559, 0.975], ["Al", 0.9599, 0.6147, 0.7395], ["Si", 0.6653, 0.2763, 0.7536], ["N", 0.3074, 0.271, 0.7141], ["N", 0.0834, 0.6318, 0.8323], ["N", 0.8231, 0.6469, 0.629], ["N", 0.8279, 0.4616, 0.6756], ["O", 0.1696, 0.9595, 0.6781], ["O", 0.0446, 0.0428, 0.9585], ["N", 0.6834, 0.6183, 0.7691], ["Si", 0.1691, 0.8341, 0.7002], ["O", 0.3602, 0.0368, 0.9035], ["N", 0.8463, 0.7113, 0.954], ["O", 0.6474, 0.6771, 0.8642], ["O", 0.3327, 0.9069, 0.7079], ["Si", 0.4406, 0.6045, 0.7038], ["Si", 0.0191, 0.0462, 0.876], ["Si", 0.2116, 0.9819, 0.8878], ["Si", 0.3551, 0.7056, 0.9035], ["N", 0.6491, 0.1833, 0.6765], ["N", 0.2898, 0.2072, 0.8122], ["Si", 0.9999, 0.3579, 0.6393], ["Si", 0.8277, 0.5028, 0.6406], ["Si", 0.3889, 0.7831, 0.9581], ["N", 0.3744, 0.8321, 0.9247], ["N", 0.8025, 0.9429, 0.9257], ["N", 0.7435, 0.8275, 0.8082], ["N", 0.1491, 0.3572, 0.6289], ["Al", 0.9276, 0.8838, 0.934], ["N", 0.6712, 0.3311, 0.627], ["O", 0.6418, 0.5705, 0.9143], ["O", 0.3157, 0.2147, 0.964], ["N", 0.1087, 0.6889, 0.6781], ["N", 0.0174, 0.9648, 0.636], ["N", 0.1604, 0.8546, 0.787], ["O", 0.8456, 0.1928, 0.7101], ["Si", 0.8752, 0.3613, 0.9422], ["N", 0.9567, 0.5778, 0.7777], ["N", 0.9493, 0.8982, 0.7771], ["Si", 0.96, 0.2946, 0.8809], ["Si", 0.0051, 0.4547, 0.8403], ["N", 0.5346, 0.531, 0.7172], ["Al", 0.8171, 0.9167, 0.7043], ["N", 0.2277, 0.535, 0.9127], ["Al", 0.6959, 0.6692, 0.83], ["N", 0.0761, 0.8085, 0.7306], ["O", 0.5853, 0.0228, 0.7259], ["Si", 0.9475, 0.3126, 0.7324], ["N", 0.1901, 0.8334, 0.6261], ["Al", 0.8302, 0.4716, 0.8906], ["Si", 0.9201, 0.89, 0.8134], ["N", 0.5682, 0.8502, 0.9616], ["Si", 0.4333, 0.8711, 0.7277], ["N", 0.9113, 0.271, 0.9163], ["Al", 0.3859, 0.3633, 0.6819], ["N", 0.8471, 0.2168, 0.6305], ["Si", 0.6601, 0.9307, 0.647], ["N", 0.8248, 0.2865, 0.7584], ["N", 0.7464, 0.8151, 0.7363], ["N", 0.3607, 0.5079, 0.6752], ["Si", 0.0212, 0.9703, 0.6746], ["N", 0.1907, 0.8687, 0.8628], ["Si", 0.6285, 0.8758, 0.9285], ["Si", 0.0295, 0.6993, 0.8032], ["N", 0.0187, 0.011, 0.8397], ["Si", 0.4747, 0.017, 0.9234], ["Si", 0.6852, 0.1842, 0.6413], ["Si", 0.8397, 0.7975, 0.6429], ["Al", 0.2714, 0.7758, 0.8449], ["Si", 0.153, 0.6859, 0.6422], ["N", 0.5986, 0.3096, 0.7242], ["O", 0.1551, 0.3326, 0.9625], ["Si", 0.34, 0.9115, 0.786], ["Si", 0.3286, 0.2944, 0.8954], ["N", 0.1075, 0.395, 0.8591], ["N", 0.604, 0.4358, 0.9658], ["Si", 0.2548, 0.5033, 0.877], ["N", 0.3286, 0.6796, 0.8685], ["Si", 0.5979, 0.4616, 0.7863], ["Si", 0.1948, 0.1199, 0.8367], ["N", 0.7008, 0.9607, 0.681], ["O", 0.9293, 0.3682, 0.8117], ["Si", 0.6884, 0.0877, 0.6987]]}, "structure_after_r2scan": {"lattice_angstrom": [[9.567, 5.524, 0.0], [-9.567, 5.524, 0.0], [0.0, 0.0, 47.605]], "sites_fractional": [["Ga", 0.9992, 0.5009, 0.587], ["Ga", 0.1703, 0.8289, 0.5879], ["Ga", 0.0045, 0.9987, 0.5935], ["Ga", 0.1692, 0.3336, 0.5905], ["Ga", 0.3262, 0.6587, 0.5937], ["Ga", 0.3371, 0.1628, 0.5892], ["Ga", 0.5003, 0.4931, 0.5881], ["Ga", 0.6703, 0.8268, 0.5899], ["Ga", 0.5061, 0.9925, 0.5915], ["Ga", 0.667, 0.3283, 0.5858], ["Ga", 0.8332, 0.6613, 0.5888], ["Ga", 0.8362, 0.1683, 0.5902], ["N", 0.1686, 0.6624, 0.5749], ["N", 0.3409, 0.997, 0.5759], ["N", 0.1673, 0.1638, 0.5775], ["N", 0.3354, 0.4999, 0.5768], ["N", 0.4984, 0.823, 0.5781], ["N", 0.5002, 0.3273, 0.5739], ["N", 0.6671, 0.6617, 0.5755], ["N", 0.8385, 0.0004, 0.5779], ["N", 0.6676, 0.1606, 0.5754], ["N", 0.832, 0.4972, 0.5742], ["N", 0.0005, 0.8328, 0.5766], ["N", 0.001, 0.3328, 0.5754], ["Ga", 0.1679, 0.6663, 0.5345], ["Ga", 0.3354, 0.0002, 0.5351], ["Ga", 0.166, 0.1659, 0.5358], ["Ga", 0.3332, 0.5009, 0.5357], ["Ga", 0.4988, 0.8312, 0.5362], ["Ga", 0.4994, 0.3324, 0.5339], ["Ga", 0.6666, 0.6661, 0.5348], ["Ga", 0.8351, 0.0006, 0.5359], ["Ga", 0.6665, 0.1648, 0.5347], ["Ga", 0.8334, 0.5003, 0.5338], ["Ga", 0.0, 0.8342, 0.5354], ["Ga", 0.0001, 0.3329, 0.5348], ["N", 0.0, 0.5, 0.5214], ["N", 0.1667, 0.8333, 0.5214], ["N", 0.0, 0.0, 0.5214], ["N", 0.1667, 0.3333, 0.5214], ["N", 0.3333, 0.6667, 0.5214], ["N", 0.3333, 0.1667, 0.5214], ["N", 0.5, 0.5, 0.5214], ["N", 0.6667, 0.8333, 0.5214], ["N", 0.5, 0.0, 0.5214], ["N", 0.6667, 0.3333, 0.5214], ["N", 0.8333, 0.6667, 0.5214], ["N", 0.8333, 0.1667, 0.5214], ["Ga", 0.0, 0.5, 0.4803], ["Ga", 0.1667, 0.8333, 0.4803], ["Ga", 0.0, 0.0, 0.4803], ["Ga", 0.1667, 0.3333, 0.4803], ["Ga", 0.3333, 0.6667, 0.4803], ["Ga", 0.3333, 0.1667, 0.4803], ["Ga", 0.5, 0.5, 0.4803], ["Ga", 0.6667, 0.8333, 0.4803], ["Ga", 0.5, 0.0, 0.4803], ["Ga", 0.6667, 0.3333, 0.4803], ["Ga", 0.8333, 0.6667, 0.4803], ["Ga", 0.8333, 0.1667, 0.4803], ["N", 0.1667, 0.6667, 0.4668], ["N", 0.3333, 1.0, 0.4668], ["N", 0.1667, 0.1667, 0.4668], ["N", 0.3333, 0.5, 0.4668], ["N", 0.5, 0.8333, 0.4668], ["N", 0.5, 0.3333, 0.4668], ["N", 0.6667, 0.6667, 0.4668], ["N", 0.8333, 1.0, 0.4668], ["N", 0.6667, 0.1667, 0.4668], ["N", 0.8333, 0.5, 0.4668], ["N", 0.0, 0.8333, 0.4668], ["N", 1.0, 0.3333, 0.4668], ["Ga", 0.1667, 0.6667, 0.4257], ["Ga", 0.3333, 1.0, 0.4257], ["Ga", 0.1667, 0.1667, 0.4257], ["Ga", 0.3333, 0.5, 0.4257], ["Ga", 0.5, 0.8333, 0.4257], ["Ga", 0.5, 0.3333, 0.4257], ["Ga", 0.6667, 0.6667, 0.4257], ["Ga", 0.8333, 1.0, 0.4257], ["Ga", 0.6667, 0.1667, 0.4257], ["Ga", 0.8333, 0.5, 0.4257], ["Ga", 0.0, 0.8333, 0.4257], ["Ga", 1.0, 0.3333, 0.4257], ["N", 0.0, 0.5, 0.4123], ["N", 0.1667, 0.8333, 0.4123], ["N", 0.0, 0.0, 0.4123], ["N", 0.1667, 0.3333, 0.4123], ["N", 0.3333, 0.6667, 0.4123], ["N", 0.3333, 0.1667, 0.4123], ["N", 0.5, 0.5, 0.4123], ["N", 0.6667, 0.8333, 0.4123], ["N", 0.5, 0.0, 0.4123], ["N", 0.6667, 0.3333, 0.4123], ["N", 0.8333, 0.6667, 0.4123], ["N", 0.8333, 0.1667, 0.4123], ["Ga", 0.0, 0.5, 0.3712], ["Ga", 0.1667, 0.8333, 0.3712], ["Ga", 0.0, 0.0, 0.3712], ["Ga", 0.1667, 0.3333, 0.3712], ["Ga", 0.3333, 0.6667, 0.3712], ["Ga", 0.3333, 0.1667, 0.3712], ["Ga", 0.5, 0.5, 0.3712], ["Ga", 0.6667, 0.8333, 0.3712], ["Ga", 0.5, 0.0, 0.3712], ["Ga", 0.6667, 0.3333, 0.3712], ["Ga", 0.8333, 0.6667, 0.3712], ["Ga", 0.8333, 0.1667, 0.3712], ["N", 0.1667, 0.6667, 0.3577], ["N", 0.3333, 1.0, 0.3577], ["N", 0.1667, 0.1667, 0.3577], ["N", 0.3333, 0.5, 0.3577], ["N", 0.5, 0.8333, 0.3577], ["N", 0.5, 0.3333, 0.3577], ["N", 0.6667, 0.6667, 0.3577], ["N", 0.8333, 1.0, 0.3577], ["N", 0.6667, 0.1667, 0.3577], ["N", 0.8333, 0.5, 0.3577], ["N", 0.0, 0.8333, 0.3577], ["N", 1.0, 0.3333, 0.3577], ["H", 0.3333, 1.0, 0.3363], ["H", 0.1667, 0.1667, 0.3363], ["H", 0.3333, 0.5, 0.3363], ["H", 0.5, 0.8333, 0.3363], ["H", 0.6667, 0.6667, 0.3363], ["H", 0.6667, 0.1667, 0.3363], ["H", 0.8333, 0.5, 0.3363], ["H", 0.0, 0.8333, 0.3363], ["H", 1.0, 0.3333, 0.3363], ["Ga", 0.0035, 0.5036, 0.9975], ["Ga", 0.1849, 0.837, 0.0028], ["Ga", 0.0002, 0.0059, 0.9998], ["Ga", 0.1654, 0.3402, 0.004], ["Ga", 0.3308, 0.6567, 0.0054], ["Ga", 0.3289, 0.1767, 0.0039], ["Ga", 0.5175, 0.499, 0.9982], ["Ga", 0.6504, 0.8388, 0.9977], ["Ga", 0.4901, 0.0238, 0.993], ["Ga", 0.6667, 0.347, 0.9982], ["Ga", 0.8418, 0.683, 0.9945], ["Ga", 0.8254, 0.1787, 0.9992], ["N", 0.162, 0.6612, 0.0154], ["N", 0.333, 0.0154, 0.0149], ["N", 0.1593, 0.1702, 0.0144], ["N", 0.3426, 0.4929, 0.0147], ["N", 0.492, 0.837, 0.0148], ["N", 0.4992, 0.3338, 0.0156], ["N", 0.6717, 0.6775, 0.0108], ["N", 0.8295, 0.0057, 0.0098], ["N", 0.6579, 0.1729, 0.0129], ["N", 0.8386, 0.5114, 0.0106], ["N", 0.0099, 0.8417, 0.0109], ["N", 0.9975, 0.337, 0.0141], ["Ga", 0.1649, 0.6649, 0.0556], ["Ga", 0.336, 0.0022, 0.055], ["Ga", 0.1656, 0.1665, 0.0556], ["Ga", 0.3361, 0.499, 0.0554], ["Ga", 0.5001, 0.8357, 0.0544], ["Ga", 0.5009, 0.334, 0.0555], ["Ga", 0.6672, 0.6685, 0.0529], ["Ga", 0.8315, 0.0006, 0.0533], ["Ga", 0.6629, 0.1662, 0.0536], ["Ga", 0.8343, 0.5018, 0.0528], ["Ga", 0.0004, 0.8333, 0.0536], ["Ga", 0.9984, 0.334, 0.0548], ["N", 0.0, 0.5, 0.068], ["N", 0.1667, 0.8333, 0.068], ["N", 0.0, 0.0, 0.068], ["N", 0.1667, 0.3333, 0.068], ["N", 0.3333, 0.6667, 0.068], ["N", 0.3333, 0.1667, 0.068], ["N", 0.5, 0.5, 0.068], ["N", 0.6667, 0.8333, 0.068], ["N", 0.5, 0.0, 0.068], ["N", 0.6667, 0.3333, 0.068], ["N", 0.8333, 0.6667, 0.068], ["N", 0.8333, 0.1667, 0.068], ["Ga", 0.0, 0.5, 0.1091], ["Ga", 0.1667, 0.8333, 0.1091], ["Ga", 0.0, 0.0, 0.1091], ["Ga", 0.1667, 0.3333, 0.1091], ["Ga", 0.3333, 0.6667, 0.1091], ["Ga", 0.3333, 0.1667, 0.1091], ["Ga", 0.5, 0.5, 0.1091], ["Ga", 0.6667, 0.8333, 0.1091], ["Ga", 0.5, 0.0, 0.1091], ["Ga", 0.6667, 0.3333, 0.1091], ["Ga", 0.8333, 0.6667, 0.1091], ["Ga", 0.8333, 0.1667, 0.1091], ["N", 0.1667, 0.6667, 0.1226], ["N", 0.3333, 1.0, 0.1226], ["N", 0.1667, 0.1667, 0.1226], ["N", 0.3333, 0.5, 0.1226], ["N", 0.5, 0.8333, 0.1226], ["N", 0.5, 0.3333, 0.1226], ["N", 0.6667, 0.6667, 0.1226], ["N", 0.8333, 1.0, 0.1226], ["N", 0.6667, 0.1667, 0.1226], ["N", 0.8333, 0.5, 0.1226], ["N", 0.0, 0.8333, 0.1226], ["N", 1.0, 0.3333, 0.1226], ["Ga", 0.1667, 0.6667, 0.1637], ["Ga", 0.3333, 1.0, 0.1637], ["Ga", 0.1667, 0.1667, 0.1637], ["Ga", 0.3333, 0.5, 0.1637], ["Ga", 0.5, 0.8333, 0.1637], ["Ga", 0.5, 0.3333, 0.1637], ["Ga", 0.6667, 0.6667, 0.1637], ["Ga", 0.8333, 1.0, 0.1637], ["Ga", 0.6667, 0.1667, 0.1637], ["Ga", 0.8333, 0.5, 0.1637], ["Ga", 0.0, 0.8333, 0.1637], ["Ga", 1.0, 0.3333, 0.1637], ["N", 0.0, 0.5, 0.1771], ["N", 0.1667, 0.8333, 0.1771], ["N", 0.0, 0.0, 0.1771], ["N", 0.1667, 0.3333, 0.1771], ["N", 0.3333, 0.6667, 0.1771], ["N", 0.3333, 0.1667, 0.1771], ["N", 0.5, 0.5, 0.1771], ["N", 0.6667, 0.8333, 0.1771], ["N", 0.5, 0.0, 0.1771], ["N", 0.6667, 0.3333, 0.1771], ["N", 0.8333, 0.6667, 0.1771], ["N", 0.8333, 0.1667, 0.1771], ["Ga", 0.0, 0.5, 0.2182], ["Ga", 0.1667, 0.8333, 0.2182], ["Ga", 0.0, 0.0, 0.2182], ["Ga", 0.1667, 0.3333, 0.2182], ["Ga", 0.3333, 0.6667, 0.2182], ["Ga", 0.3333, 0.1667, 0.2182], ["Ga", 0.5, 0.5, 0.2182], ["Ga", 0.6667, 0.8333, 0.2182], ["Ga", 0.5, 0.0, 0.2182], ["Ga", 0.6667, 0.3333, 0.2182], ["Ga", 0.8333, 0.6667, 0.2182], ["Ga", 0.8333, 0.1667, 0.2182], ["N", 0.1667, 0.6667, 0.2317], ["N", 0.3333, 1.0, 0.2317], ["N", 0.1667, 0.1667, 0.2317], ["N", 0.3333, 0.5, 0.2317], ["N", 0.5, 0.8333, 0.2317], ["N", 0.5, 0.3333, 0.2317], ["N", 0.6667, 0.6667, 0.2317], ["N", 0.8333, 1.0, 0.2317], ["N", 0.6667, 0.1667, 0.2317], ["N", 0.8333, 0.5, 0.2317], ["N", 0.0, 0.8333, 0.2317], ["N", 1.0, 0.3333, 0.2317], ["H", 0.3333, 1.0, 0.2531], ["H", 0.1667, 0.1667, 0.2531], ["H", 0.3333, 0.5, 0.2531], ["H", 0.5, 0.8333, 0.2531], ["H", 0.6667, 0.6667, 0.2531], ["H", 0.6667, 0.1667, 0.2531], ["H", 0.8333, 0.5, 0.2531], ["H", 0.0, 0.8333, 0.2531], ["H", 1.0, 0.3333, 0.2531], ["N", 0.0315, 0.4884, 0.9575], ["Si", 0.5596, 0.6025, 0.891], ["Al", 0.3373, 0.172, 0.779], ["Si", 0.2325, 0.4878, 0.6527], ["O", 0.5748, 0.5021, 0.8189], ["Si", 0.7698, 0.7951, 0.7724], ["Si", 0.458, 0.3549, 0.7331], ["O", 0.3903, 0.8398, 0.7594], ["N", 0.9257, 0.1238, 0.8789], ["Si", 0.6512, 0.3288, 0.6909], ["Si", 0.9948, 0.5036, 0.6888], ["Si", 0.6897, 0.6341, 0.7337], ["O", 0.3914, 0.8797, 0.8144], ["Al", 0.2083, 0.9875, 0.6404], ["N", 0.3919, 0.4633, 0.8818], ["Si", 0.1782, 0.2046, 0.9494], ["Al", 0.4885, 0.2669, 0.946], ["N", 0.277, 0.6394, 0.6343], ["O", 0.2039, 0.2491, 0.9169], ["N", 0.9345, 0.7383, 0.8226], ["N", 0.3195, 0.6156, 0.9656], ["O", 0.4907, 0.4441, 0.625], ["O", 0.9301, 0.658, 0.8834], ["N", 0.5268, 0.3432, 0.6726], ["N", 0.4348, 0.7331, 0.7123], ["O", 0.7987, 0.2446, 0.9653], ["Si", 0.7336, 0.5504, 0.9406], ["Si", 0.1306, 0.1719, 0.727], ["O", 0.182, 0.0813, 0.7532], ["N", 0.9864, 0.4705, 0.7235], ["Si", 0.1823, 0.4974, 0.9472], ["Si", 0.0912, 0.9029, 0.7587], ["N", 0.502, 0.111, 0.9535], ["N", 0.6366, 0.0207, 0.9112], ["N", 0.3549, 0.1576, 0.6295], ["O", 0.0569, 0.2585, 0.7411], ["N", 0.0524, 0.9508, 0.9011], ["Al", 0.024, 0.7412, 0.8546], ["Si", 0.5008, 0.3136, 0.6377], ["O", 0.4557, 0.0935, 0.7704], ["N", 0.8576, 0.8171, 0.6783], ["O", 0.5282, 0.7226, 0.9087], ["N", 0.0693, 0.4221, 0.6712], ["N", 0.5802, 0.0084, 0.6302], ["O", 0.4583, 0.2962, 0.9112], ["N", 0.6718, 0.3586, 0.7862], ["Si", 0.8203, 0.092, 0.9092], ["N", 0.9829, 0.5116, 0.6282], ["N", 0.8887, 0.3893, 0.8663], ["N", 0.2337, 0.148, 0.872], ["N", 0.7928, 0.4412, 0.9269], ["N", 0.0126, 0.0548, 0.7037], ["Si", 0.8457, 0.4009, 0.7858], ["O", 0.7969, 0.5858, 0.7236], ["N", 0.7075, 0.8285, 0.6298], ["N", 0.4398, 0.3522, 0.7681], ["O", 0.32, 0.8569, 0.9752], ["Al", 0.9497, 0.6063, 0.7392], ["Si", 0.6283, 0.2423, 0.758], ["N", 0.2989, 0.2687, 0.7154], ["N", 0.1018, 0.6415, 0.8315], ["N", 0.821, 0.6434, 0.6295], ["N", 0.8223, 0.4536, 0.6763], ["O", 0.1641, 0.9522, 0.6784], ["O", 0.0495, 0.0467, 0.9583], ["N", 0.6771, 0.6142, 0.7697], ["Si", 0.164, 0.826, 0.7002], ["O", 0.3656, 0.0324, 0.9034], ["N", 0.85, 0.7141, 0.954], ["O", 0.6513, 0.685, 0.8646], ["O", 0.3277, 0.9028, 0.7083], ["Si", 0.4343, 0.597, 0.7034], ["Si", 0.0317, 0.0533, 0.8738], ["Si", 0.2182, 0.9909, 0.889], ["Si", 0.3616, 0.7106, 0.9035], ["N", 0.6436, 0.1788, 0.6771], ["N", 0.3176, 0.1341, 0.814], ["Si", 0.9953, 0.3529, 0.6395], ["Si", 0.823, 0.4979, 0.6415], ["Si", 0.3955, 0.7851, 0.9582], ["N", 0.3817, 0.8354, 0.9251], ["N", 0.8092, 0.9453, 0.9249], ["N", 0.75, 0.8301, 0.8079], ["N", 0.1438, 0.3512, 0.6289], ["Al", 0.9342, 0.8862, 0.9331], ["N", 0.667, 0.3279, 0.6275], ["O", 0.6511, 0.5735, 0.9134], ["O", 0.3196, 0.2181, 0.9636], ["N", 0.1045, 0.6801, 0.6787], ["N", 0.0142, 0.9606, 0.6365], ["N", 0.1748, 0.8547, 0.7842], ["O", 0.8397, 0.1849, 0.7109], ["Si", 0.8803, 0.3624, 0.9416], ["N", 0.9538, 0.5732, 0.7771], ["N", 0.9515, 0.8899, 0.7767], ["Si", 0.9662, 0.2996, 0.88], ["Si", 0.0131, 0.4622, 0.8396], ["N", 0.5257, 0.5249, 0.7183], ["Al", 0.8125, 0.9128, 0.7046], ["N", 0.233, 0.5405, 0.9123], ["Al", 0.6703, 0.6724, 0.8292], ["N", 0.0688, 0.8005, 0.7299], ["O", 0.5819, 0.0164, 0.7254], ["Si", 0.9309, 0.3008, 0.7345], ["N", 0.1857, 0.8278, 0.6268], ["Al", 0.8503, 0.4874, 0.8911], ["Si", 0.9258, 0.8846, 0.8132], ["N", 0.5747, 0.8516, 0.9616], ["Si", 0.4321, 0.8664, 0.7263], ["N", 0.916, 0.2733, 0.9154], ["Al", 0.3797, 0.3551, 0.683], ["N", 0.842, 0.2125, 0.6307], ["Si", 0.6576, 0.9278, 0.647], ["N", 0.8042, 0.2721, 0.7601], ["N", 0.7423, 0.8107, 0.7367], ["N", 0.3558, 0.4992, 0.6751], ["Si", 0.0165, 0.9639, 0.6753], ["N", 0.2059, 0.9016, 0.8579], ["Si", 0.6363, 0.8791, 0.9285], ["Si", 0.0402, 0.6994, 0.8011], ["N", 0.0305, 0.0051, 0.839], ["Si", 0.4829, 0.0196, 0.9237], ["Si", 0.6807, 0.1811, 0.6419], ["Si", 0.836, 0.7939, 0.6433], ["Al", 0.2872, 0.7879, 0.8428], ["Si", 0.1486, 0.6796, 0.6427], ["N", 0.5852, 0.2988, 0.7264], ["O", 0.1599, 0.335, 0.9621], ["Si", 0.3568, 0.9193, 0.784], ["Si", 0.3342, 0.2952, 0.894], ["N", 0.1148, 0.4009, 0.8584], ["N", 0.6076, 0.4381, 0.9654], ["Si", 0.2604, 0.5091, 0.8764], ["N", 0.3344, 0.689, 0.8685], ["Si", 0.5905, 0.4583, 0.7872], ["Si", 0.2114, 0.0571, 0.8384], ["N", 0.6999, 0.9582, 0.6808], ["O", 0.9282, 0.3752, 0.812], ["Si", 0.685, 0.0831, 0.6985]]}, "definitions": "The barrier for holes is the channel's valence edge less the insulator's, and that for electrons is the insulator's conduction edge less the channel's. By our own rule, the glass's valence edge passes over one filled level for every 20 anions, which in oxides usually puts it 0.2 to 0.7 eV under the highest, and with nitrogen can put it further. Its conduction edge passes over up to as many empty levels that are spread over fewer than ten atoms.", "run_times": ["r²SCAN and HSE06 on the channel's crystal (4 atoms): 11 s on 16 vCPUs (Intel Xeon).", "melt, quench and vibrations of the glass with PET-MAD, 6 runs (130 atoms): 995 to 1,104 s each on 4 vCPUs (Intel Xeon).", "r²SCAN relaxation of the glass in the DFT code, 6 runs (130 atoms): 115 to 200 s each on 16 vCPUs (Intel Xeon).", "levels of the glass in the DFT code, once with HSE06 and twice with dielectric-dependent PBE0, 6 runs (130 atoms): 174 to 273 s each on 16 vCPUs (AMD EPYC, Intel Xeon).", "melt and quench of the insulator on the channel with PET-MAD, 10 runs (307 atoms): 1,317 to 4,318 s each on 16 vCPUs (AMD EPYC).", "r²SCAN relaxation of the stack in the DFT code, 10 runs (397 atoms): 263 to 667 s each on 16 vCPUs (AMD EPYC, Intel Xeon)."]}